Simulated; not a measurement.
{"material": "amorphous Si₀.₈La₀.₂O₁.₉ on GaN", "family": "amorphous insulators on GaN and silicon carbide", "design": {"channel": "GaN", "host": "Si", "guest": "La", "share": 0.2, "nitrogen": 0}, "what": "one periodic stack of amorphous Si₀.₈La₀.₂O₁.₉ and GaN(0001), with two interfaces", "formula": "Ga120La8H18N120O85Si32", "method": "Quenched from the melt with the learned potential PET-MAD, and partly relaxed in r²SCAN with the channel's inner planes held. The barriers use this stack's line-up, HSE06 edges for the channel, and dielectric-dependent PBE0 edges for the vibrating glass. The channel is two mirrored halves, whose backs are capped with hydrogen and face each other across a gap.", "check_against_measurements": {"summary": "Barriers for holes were compared with 18 photoemission values from three groups, mostly of simple oxides on GaN. A change of insulator within one group's values was 0.63 eV off, against 1.03 eV for predicting no change, but among the metal oxides alone it was hardly better than predicting no change. Barriers for electrons failed the same check (1.6 eV off, no better than no change), and oxynitrides, the interface's own dipole and the other properties are unchecked.", "properties": {"barrier for holes": {"bar": "missed, with an error in a change of 0.63 eV, where 0.5 was allowed and predicting no change gives 1.03", "least_change_taken_as_resolved": "0.65 eV"}}, "failed": {"barrier for electrons": "an error in a change of 1.63 eV, against a bar of 0.50 and 1.60 for predicting no change"}}, "known_limit": "Against 12 measured cases on GaN and SiC, ten of this method's conduction edges were within about 0.8 eV, as often high as low. MgO's was about 3 eV too low, and that of an oxide of Al and Ti 1.5 eV too high. So a change in the barrier for electrons between insulators was no better than predicting none.", "caveats": ["By our own rule, a cell is partly crystallised if its cations' strongest Bragg peak is over half a perfect crystal's. Glassy ones have 0.15 to 0.4 of it, and some lie between.", "The hybrid's gaps of these glasses can miss those of real films by about 2 eV either way. Silica's is 9.9 eV against a measured 8.9 (Afanas'ev and Stesmans, 2000), and MgO's barriers on GaN are 2.3 eV for holes and 0.1 for electrons, against a measured 1.2 and 2.8 (Supardan and colleagues, 2019)."], "against_photoemission": "This very pair wasn't compared. In the check's SiO₂ on GaN, the barrier for holes is within 0.1 eV of the median of 2 series of measurements (whose values span 1.2 eV). This design may miss by another amount.", "quench_ps": 13.8, "partly_crystallised": false, "strongest_bragg_peak_of_the_cations": 0.18, "barriers_ev": {"electrons": 2.988, "holes": 2.029}, "r2scan_gap_at_one_k_point_ev": 2.117, "largest_force_left_ev_angstrom": 0.08, "structure_from_learned_potential": {"lattice_angstrom": [[9.567, 5.524, 0.0], [-9.567, 5.524, 0.0], [0.0, 0.0, 47.453]], "sites_fractional": [["Ga", 0.999, 0.5042, 0.59], ["Ga", 0.1615, 0.8324, 0.5942], ["Ga", 0.9955, 0.9978, 0.5929], ["Ga", 0.1635, 0.3336, 0.5887], ["Ga", 0.3469, 0.668, 0.5935], ["Ga", 0.3313, 0.1622, 0.5943], ["Ga", 0.5096, 0.4965, 0.5893], ["Ga", 0.6694, 0.8372, 0.5891], ["Ga", 0.499, 0.9991, 0.5916], ["Ga", 0.6638, 0.3464, 0.5894], ["Ga", 0.8315, 0.6696, 0.5903], ["Ga", 0.8287, 0.1665, 0.5896], ["N", 0.1749, 0.6688, 0.5805], ["N", 0.3295, 0.9968, 0.5795], ["N", 0.1653, 0.1665, 0.5801], ["N", 0.3358, 0.4954, 0.5789], ["N", 0.5008, 0.8349, 0.5768], ["N", 0.4889, 0.323, 0.5759], ["N", 0.6648, 0.6674, 0.5761], ["N", 0.8356, 0.0043, 0.577], ["N", 0.6626, 0.1733, 0.5785], ["N", 0.8341, 0.5048, 0.5763], ["N", 0.0005, 0.8356, 0.5769], ["N", 0.0007, 0.3358, 0.5769], ["Ga", 0.1689, 0.6685, 0.538], ["Ga", 0.3323, 0.9993, 0.5379], ["Ga", 0.1668, 0.1655, 0.5375], ["Ga", 0.3341, 0.5002, 0.5367], ["Ga", 0.4997, 0.8334, 0.5364], ["Ga", 0.4978, 0.3311, 0.5357], ["Ga", 0.667, 0.667, 0.5358], ["Ga", 0.8344, 0.0003, 0.5363], ["Ga", 0.6653, 0.1672, 0.5368], ["Ga", 0.8335, 0.501, 0.5358], ["Ga", 0.0006, 0.8338, 0.5368], ["Ga", 0.9999, 0.3337, 0.5359], ["N", 0.0, 0.5, 0.5231], ["N", 0.1667, 0.8333, 0.5231], ["N", 0.0, 0.0, 0.5231], ["N", 0.1667, 0.3333, 0.5231], ["N", 0.3333, 0.6667, 0.5231], ["N", 0.3333, 0.1667, 0.5231], ["N", 0.5, 0.5, 0.5231], ["N", 0.6667, 0.8333, 0.5231], ["N", 0.5, 0.0, 0.5231], ["N", 0.6667, 0.3333, 0.5231], ["N", 0.8333, 0.6667, 0.5231], ["N", 0.8333, 0.1667, 0.5231], ["Ga", 0.0, 0.5, 0.4818], ["Ga", 0.1667, 0.8333, 0.4818], ["Ga", 0.0, 0.0, 0.4818], ["Ga", 0.1667, 0.3333, 0.4818], ["Ga", 0.3333, 0.6667, 0.4818], ["Ga", 0.3333, 0.1667, 0.4818], ["Ga", 0.5, 0.5, 0.4818], ["Ga", 0.6667, 0.8333, 0.4818], ["Ga", 0.5, 0.0, 0.4818], ["Ga", 0.6667, 0.3333, 0.4818], ["Ga", 0.8333, 0.6667, 0.4818], ["Ga", 0.8333, 0.1667, 0.4818], ["N", 0.1667, 0.6667, 0.4683], ["N", 0.3333, 1.0, 0.4683], ["N", 0.1667, 0.1667, 0.4683], ["N", 0.3333, 0.5, 0.4683], ["N", 0.5, 0.8333, 0.4683], ["N", 0.5, 0.3333, 0.4683], ["N", 0.6667, 0.6667, 0.4683], ["N", 0.8333, 1.0, 0.4683], ["N", 0.6667, 0.1667, 0.4683], ["N", 0.8333, 0.5, 0.4683], ["N", 0.0, 0.8333, 0.4683], ["N", 1.0, 0.3333, 0.4683], ["Ga", 0.1667, 0.6667, 0.4271], ["Ga", 0.3333, 1.0, 0.4271], ["Ga", 0.1667, 0.1667, 0.4271], ["Ga", 0.3333, 0.5, 0.4271], ["Ga", 0.5, 0.8333, 0.4271], ["Ga", 0.5, 0.3333, 0.4271], ["Ga", 0.6667, 0.6667, 0.4271], ["Ga", 0.8333, 1.0, 0.4271], ["Ga", 0.6667, 0.1667, 0.4271], ["Ga", 0.8333, 0.5, 0.4271], ["Ga", 0.0, 0.8333, 0.4271], ["Ga", 1.0, 0.3333, 0.4271], ["N", 0.0, 0.5, 0.4136], ["N", 0.1667, 0.8333, 0.4136], ["N", 0.0, 0.0, 0.4136], ["N", 0.1667, 0.3333, 0.4136], ["N", 0.3333, 0.6667, 0.4136], ["N", 0.3333, 0.1667, 0.4136], ["N", 0.5, 0.5, 0.4136], ["N", 0.6667, 0.8333, 0.4136], ["N", 0.5, 0.0, 0.4136], ["N", 0.6667, 0.3333, 0.4136], ["N", 0.8333, 0.6667, 0.4136], ["N", 0.8333, 0.1667, 0.4136], ["Ga", 0.0, 0.5, 0.3723], ["Ga", 0.1667, 0.8333, 0.3723], ["Ga", 0.0, 0.0, 0.3723], ["Ga", 0.1667, 0.3333, 0.3723], ["Ga", 0.3333, 0.6667, 0.3723], ["Ga", 0.3333, 0.1667, 0.3723], ["Ga", 0.5, 0.5, 0.3723], ["Ga", 0.6667, 0.8333, 0.3723], ["Ga", 0.5, 0.0, 0.3723], ["Ga", 0.6667, 0.3333, 0.3723], ["Ga", 0.8333, 0.6667, 0.3723], ["Ga", 0.8333, 0.1667, 0.3723], ["N", 0.1667, 0.6667, 0.3589], ["N", 0.3333, 1.0, 0.3589], ["N", 0.1667, 0.1667, 0.3589], ["N", 0.3333, 0.5, 0.3589], ["N", 0.5, 0.8333, 0.3589], ["N", 0.5, 0.3333, 0.3589], ["N", 0.6667, 0.6667, 0.3589], ["N", 0.8333, 1.0, 0.3589], ["N", 0.6667, 0.1667, 0.3589], ["N", 0.8333, 0.5, 0.3589], ["N", 0.0, 0.8333, 0.3589], ["N", 1.0, 0.3333, 0.3589], ["H", 0.3333, 1.0, 0.3374], ["H", 0.1667, 0.1667, 0.3374], ["H", 0.3333, 0.5, 0.3374], ["H", 0.5, 0.8333, 0.3374], ["H", 0.6667, 0.6667, 0.3374], ["H", 0.6667, 0.1667, 0.3374], ["H", 0.8333, 0.5, 0.3374], ["H", 0.0, 0.8333, 0.3374], ["H", 1.0, 0.3333, 0.3374], ["Ga", 0.9996, 0.4975, 0.0019], ["Ga", 0.1598, 0.8254, 0.9994], ["Ga", 0.9912, 0.9869, 0.0001], ["Ga", 0.1641, 0.329, 0.0043], ["Ga", 0.3334, 0.6643, 0.0002], ["Ga", 0.3292, 0.1666, 0.9997], ["Ga", 0.4981, 0.4973, 0.0021], ["Ga", 0.6618, 0.8303, 0.9991], ["Ga", 0.4956, 0.9931, 0.9983], ["Ga", 0.6632, 0.3307, 0.9993], ["Ga", 0.8256, 0.6582, 0.0035], ["Ga", 0.8325, 0.1631, 0.0002], ["N", 0.1669, 0.6646, 0.0136], ["N", 0.3283, 0.9968, 0.0113], ["N", 0.1572, 0.1563, 0.0136], ["N", 0.3312, 0.4965, 0.0143], ["N", 0.4988, 0.8315, 0.0145], ["N", 0.4967, 0.3283, 0.0143], ["N", 0.6647, 0.6678, 0.0145], ["N", 0.8298, 0.9955, 0.0128], ["N", 0.6638, 0.1632, 0.0116], ["N", 0.8311, 0.4947, 0.0142], ["N", 0.9949, 0.8258, 0.0147], ["N", 0.9966, 0.3284, 0.0153], ["Ga", 0.1674, 0.667, 0.0547], ["Ga", 0.3331, 0.9995, 0.0536], ["Ga", 0.1655, 0.1643, 0.055], ["Ga", 0.3338, 0.5007, 0.0553], ["Ga", 0.5004, 0.8336, 0.0547], ["Ga", 0.4998, 0.3324, 0.0549], ["Ga", 0.6665, 0.6679, 0.0553], ["Ga", 0.8327, 0.9992, 0.0544], ["Ga", 0.666, 0.166, 0.0538], ["Ga", 0.8329, 0.4987, 0.0552], ["Ga", 0.0001, 0.8329, 0.0553], ["Ga", 0.999, 0.3324, 0.0557], ["N", 0.0, 0.5, 0.0682], ["N", 0.1667, 0.8333, 0.0682], ["N", 0.0, 0.0, 0.0682], ["N", 0.1667, 0.3333, 0.0682], ["N", 0.3333, 0.6667, 0.0682], ["N", 0.3333, 0.1667, 0.0682], ["N", 0.5, 0.5, 0.0682], ["N", 0.6667, 0.8333, 0.0682], ["N", 0.5, 0.0, 0.0682], ["N", 0.6667, 0.3333, 0.0682], ["N", 0.8333, 0.6667, 0.0682], ["N", 0.8333, 0.1667, 0.0682], ["Ga", 0.0, 0.5, 0.1095], ["Ga", 0.1667, 0.8333, 0.1095], ["Ga", 0.0, 0.0, 0.1095], ["Ga", 0.1667, 0.3333, 0.1095], ["Ga", 0.3333, 0.6667, 0.1095], ["Ga", 0.3333, 0.1667, 0.1095], ["Ga", 0.5, 0.5, 0.1095], ["Ga", 0.6667, 0.8333, 0.1095], ["Ga", 0.5, 0.0, 0.1095], ["Ga", 0.6667, 0.3333, 0.1095], ["Ga", 0.8333, 0.6667, 0.1095], ["Ga", 0.8333, 0.1667, 0.1095], ["N", 0.1667, 0.6667, 0.123], ["N", 0.3333, 1.0, 0.123], ["N", 0.1667, 0.1667, 0.123], ["N", 0.3333, 0.5, 0.123], ["N", 0.5, 0.8333, 0.123], ["N", 0.5, 0.3333, 0.123], ["N", 0.6667, 0.6667, 0.123], ["N", 0.8333, 1.0, 0.123], ["N", 0.6667, 0.1667, 0.123], ["N", 0.8333, 0.5, 0.123], ["N", 0.0, 0.8333, 0.123], ["N", 1.0, 0.3333, 0.123], ["Ga", 0.1667, 0.6667, 0.1642], ["Ga", 0.3333, 1.0, 0.1642], ["Ga", 0.1667, 0.1667, 0.1642], ["Ga", 0.3333, 0.5, 0.1642], ["Ga", 0.5, 0.8333, 0.1642], ["Ga", 0.5, 0.3333, 0.1642], ["Ga", 0.6667, 0.6667, 0.1642], ["Ga", 0.8333, 1.0, 0.1642], ["Ga", 0.6667, 0.1667, 0.1642], ["Ga", 0.8333, 0.5, 0.1642], ["Ga", 0.0, 0.8333, 0.1642], ["Ga", 1.0, 0.3333, 0.1642], ["N", 0.0, 0.5, 0.1777], ["N", 0.1667, 0.8333, 0.1777], ["N", 0.0, 0.0, 0.1777], ["N", 0.1667, 0.3333, 0.1777], ["N", 0.3333, 0.6667, 0.1777], ["N", 0.3333, 0.1667, 0.1777], ["N", 0.5, 0.5, 0.1777], ["N", 0.6667, 0.8333, 0.1777], ["N", 0.5, 0.0, 0.1777], ["N", 0.6667, 0.3333, 0.1777], ["N", 0.8333, 0.6667, 0.1777], ["N", 0.8333, 0.1667, 0.1777], ["Ga", 0.0, 0.5, 0.2189], ["Ga", 0.1667, 0.8333, 0.2189], ["Ga", 0.0, 0.0, 0.2189], ["Ga", 0.1667, 0.3333, 0.2189], ["Ga", 0.3333, 0.6667, 0.2189], ["Ga", 0.3333, 0.1667, 0.2189], ["Ga", 0.5, 0.5, 0.2189], ["Ga", 0.6667, 0.8333, 0.2189], ["Ga", 0.5, 0.0, 0.2189], ["Ga", 0.6667, 0.3333, 0.2189], ["Ga", 0.8333, 0.6667, 0.2189], ["Ga", 0.8333, 0.1667, 0.2189], ["N", 0.1667, 0.6667, 0.2324], ["N", 0.3333, 1.0, 0.2324], ["N", 0.1667, 0.1667, 0.2324], ["N", 0.3333, 0.5, 0.2324], ["N", 0.5, 0.8333, 0.2324], ["N", 0.5, 0.3333, 0.2324], ["N", 0.6667, 0.6667, 0.2324], ["N", 0.8333, 1.0, 0.2324], ["N", 0.6667, 0.1667, 0.2324], ["N", 0.8333, 0.5, 0.2324], ["N", 0.0, 0.8333, 0.2324], ["N", 1.0, 0.3333, 0.2324], ["H", 0.3333, 1.0, 0.2539], ["H", 0.1667, 0.1667, 0.2539], ["H", 0.3333, 0.5, 0.2539], ["H", 0.5, 0.8333, 0.2539], ["H", 0.6667, 0.6667, 0.2539], ["H", 0.6667, 0.1667, 0.2539], ["H", 0.8333, 0.5, 0.2539], ["H", 0.0, 0.8333, 0.2539], ["H", 1.0, 0.3333, 0.2539], ["O", 0.4889, 0.9599, 0.9603], ["Si", 0.5365, 0.7546, 0.8881], ["Si", 0.5055, 0.9449, 0.6613], ["O", 0.688, 0.3787, 0.7565], ["La", 0.8494, 0.8784, 0.8476], ["O", 0.289, 0.8946, 0.8255], ["O", 0.0813, 0.6792, 0.6898], ["O", 0.7033, 0.3021, 0.7072], ["O", 0.6307, 0.4665, 0.6178], ["O", 0.9528, 0.4706, 0.627], ["O", 0.0012, 0.2415, 0.8301], ["O", 0.2145, 0.2118, 0.831], ["O", 0.6125, 0.4828, 0.9164], ["Si", 0.2311, 0.8707, 0.7935], ["La", 0.1582, 0.6584, 0.8393], ["O", 0.9703, 0.0415, 0.8782], ["Si", 0.9395, 0.3331, 0.6409], ["O", 0.8149, 0.6274, 0.8714], ["Si", 0.4658, 0.4452, 0.9003], ["Si", 0.7024, 0.4271, 0.7227], ["O", 0.8491, 0.5836, 0.7202], ["Si", 0.9607, 0.7814, 0.9502], ["O", 0.473, 0.5864, 0.8875], ["O", 0.8095, 0.6396, 0.9608], ["O", 0.5491, 0.3534, 0.6646], ["O", 0.8278, 0.1526, 0.714], ["O", 0.6507, 0.3749, 0.8434], ["Si", 0.494, 0.8226, 0.9497], ["O", 0.4461, 0.1562, 0.7395], ["O", 0.1854, 0.3692, 0.7903], ["La", 0.1493, 0.2674, 0.8758], ["La", 0.4151, 0.1803, 0.8371], ["Si", 0.3003, 0.5877, 0.7145], ["O", 0.6664, 0.3654, 0.9614], ["O", 0.4101, 0.6433, 0.6286], ["O", 0.0065, 0.4664, 0.9644], ["O", 0.51, 0.9716, 0.6287], ["O", 0.191, 0.9915, 0.789], ["O", 0.0676, 0.2114, 0.6871], ["Si", 0.5617, 0.9305, 0.8373], ["Si", 0.2991, 0.086, 0.7219], ["Si", 0.9819, 0.8345, 0.6416], ["O", 0.2305, 0.9189, 0.7173], ["O", 0.9495, 0.9164, 0.9616], ["O", 0.5541, 0.0694, 0.8447], ["Si", 0.9791, 0.1553, 0.716], ["Si", 0.5147, 0.943, 0.7751], ["La", 0.6951, 0.8434, 0.7209], ["O", 0.7286, 0.9871, 0.8377], ["O", 0.3476, 0.8967, 0.6716], ["O", 0.8815, 0.1811, 0.9614], ["O", 0.3262, 0.1571, 0.6911], ["O", 0.1008, 0.3532, 0.6399], ["O", 0.1553, 0.3315, 0.9635], ["O", 0.9454, 0.7756, 0.9161], ["O", 0.4805, 0.2581, 0.7931], ["Si", 0.0818, 0.0057, 0.768], ["Si", 0.6503, 0.4928, 0.9499], ["O", 0.1173, 0.8225, 0.6318], ["O", 0.1829, 0.0954, 0.7416], ["Si", 0.5463, 0.2242, 0.7669], ["O", 0.9233, 0.9951, 0.7221], ["O", 0.0731, 0.263, 0.7408], ["O", 0.2172, 0.4851, 0.6887], ["O", 0.3674, 0.6803, 0.9626], ["Si", 0.5572, 0.725, 0.6455], ["O", 0.5159, 0.8725, 0.8054], ["Si", 0.658, 0.5087, 0.6516], ["Si", 0.7589, 0.2115, 0.6916], ["Si", 0.9231, 0.6535, 0.6882], ["Si", 0.7764, 0.5333, 0.8417], ["O", 0.3618, 0.3958, 0.7507], ["O", 0.3507, 0.8934, 0.7705], ["O", 0.5829, 0.8981, 0.751], ["O", 0.9444, 0.5362, 0.9053], ["O", 0.948, 0.8036, 0.6764], ["O", 0.6396, 0.6354, 0.7537], ["Si", 0.2394, 0.8091, 0.6964], ["Si", 0.1759, 0.3481, 0.6694], ["O", 0.0963, 0.7141, 0.792], ["O", 0.7971, 0.5344, 0.6693], ["O", 0.4903, 0.8102, 0.9153], ["O", 0.0867, 0.7592, 0.8716], ["O", 0.8426, 0.7021, 0.6281], ["O", 0.3118, 0.3439, 0.6601], ["Si", 0.9717, 0.4135, 0.8933], ["O", 0.3112, 0.2037, 0.9628], ["O", 0.9487, 0.8529, 0.7639], ["O", 0.1094, 0.1495, 0.924], ["O", 0.6008, 0.6163, 0.6601], ["O", 0.0945, 0.7821, 0.9627], ["O", 0.8336, 0.1853, 0.6273], ["O", 0.6832, 0.8357, 0.6268], ["O", 0.4784, 0.7966, 0.8594], ["Si", 0.5069, 0.5178, 0.7367], ["O", 0.3513, 0.1603, 0.6327], ["O", 0.317, 0.7382, 0.7124], ["O", 0.5348, 0.5168, 0.9649], ["O", 0.4574, 0.6064, 0.7162], ["O", 0.4034, 0.3242, 0.8768], ["O", 0.0006, 0.9822, 0.6313], ["La", 0.7913, 0.2469, 0.8348], ["O", 0.8891, 0.3232, 0.6731], ["Si", 0.9534, 0.6749, 0.8912], ["Si", 0.2092, 0.3825, 0.7566], ["La", 0.8625, 0.0014, 0.9223], ["O", 0.7655, 0.6445, 0.8204], ["O", 0.837, 0.2807, 0.8805], ["Si", 0.3837, 0.2461, 0.6616], ["O", 0.1055, 0.4723, 0.8724], ["O", 0.567, 0.4412, 0.7165], ["O", 0.0313, 0.0943, 0.788], ["O", 0.6501, 0.8472, 0.9598], ["O", 0.9086, 0.5149, 0.8312], ["O", 0.602, 0.1174, 0.7775], ["O", 0.7048, 0.8302, 0.8879], ["La", 0.8551, 0.635, 0.7769], ["Si", 0.0101, 0.3352, 0.9524], ["O", 0.2264, 0.5275, 0.7448], ["Si", 0.2341, 0.2604, 0.9432], ["Si", 0.1087, 0.227, 0.8096], ["O", 0.5435, 0.8211, 0.6713], ["O", 0.3342, 0.3888, 0.9226], ["O", 0.6232, 0.0809, 0.6783], ["O", 0.0189, 0.3412, 0.9186]]}, "structure_after_r2scan": {"lattice_angstrom": [[9.567, 5.524, 0.0], [-9.567, 5.524, 0.0], [0.0, 0.0, 47.453]], "sites_fractional": [["Ga", 0.9983, 0.5029, 0.5895], ["Ga", 0.1624, 0.8315, 0.5939], ["Ga", 0.9967, 0.9982, 0.5927], ["Ga", 0.1657, 0.3348, 0.5885], ["Ga", 0.3488, 0.6678, 0.5935], ["Ga", 0.334, 0.164, 0.5943], ["Ga", 0.511, 0.4971, 0.5895], ["Ga", 0.6707, 0.838, 0.5891], ["Ga", 0.5016, 0.0007, 0.592], ["Ga", 0.6666, 0.3478, 0.5897], ["Ga", 0.8311, 0.6688, 0.5903], ["Ga", 0.8321, 0.1666, 0.59], ["N", 0.1754, 0.6679, 0.5806], ["N", 0.3313, 0.9973, 0.5797], ["N", 0.167, 0.1669, 0.5801], ["N", 0.3377, 0.4964, 0.5787], ["N", 0.5019, 0.8361, 0.577], ["N", 0.4914, 0.3241, 0.5759], ["N", 0.6658, 0.6682, 0.5761], ["N", 0.8371, 0.0043, 0.5767], ["N", 0.6663, 0.1746, 0.5789], ["N", 0.8352, 0.5061, 0.5758], ["N", 0.0009, 0.8351, 0.577], ["N", 0.0027, 0.3362, 0.5766], ["Ga", 0.169, 0.6682, 0.538], ["Ga", 0.3327, 0.9995, 0.538], ["Ga", 0.1669, 0.1656, 0.5375], ["Ga", 0.3344, 0.5003, 0.5367], ["Ga", 0.4999, 0.8337, 0.5366], ["Ga", 0.4981, 0.3313, 0.5358], ["Ga", 0.6672, 0.6671, 0.5358], ["Ga", 0.8346, 0.0004, 0.5363], ["Ga", 0.666, 0.1677, 0.5372], ["Ga", 0.8334, 0.5012, 0.5357], ["Ga", 0.0003, 0.8336, 0.5368], ["Ga", 0.0, 0.3336, 0.5359], ["N", 0.0, 0.5, 0.5231], ["N", 0.1667, 0.8333, 0.5231], ["N", 0.0, 0.0, 0.5231], ["N", 0.1667, 0.3333, 0.5231], ["N", 0.3333, 0.6667, 0.5231], ["N", 0.3333, 0.1667, 0.5231], ["N", 0.5, 0.5, 0.5231], ["N", 0.6667, 0.8333, 0.5231], ["N", 0.5, 0.0, 0.5231], ["N", 0.6667, 0.3333, 0.5231], ["N", 0.8333, 0.6667, 0.5231], ["N", 0.8333, 0.1667, 0.5231], ["Ga", 0.0, 0.5, 0.4818], ["Ga", 0.1667, 0.8333, 0.4818], ["Ga", 0.0, 0.0, 0.4818], ["Ga", 0.1667, 0.3333, 0.4818], ["Ga", 0.3333, 0.6667, 0.4818], ["Ga", 0.3333, 0.1667, 0.4818], ["Ga", 0.5, 0.5, 0.4818], ["Ga", 0.6667, 0.8333, 0.4818], ["Ga", 0.5, 0.0, 0.4818], ["Ga", 0.6667, 0.3333, 0.4818], ["Ga", 0.8333, 0.6667, 0.4818], ["Ga", 0.8333, 0.1667, 0.4818], ["N", 0.1667, 0.6667, 0.4683], ["N", 0.3333, 1.0, 0.4683], ["N", 0.1667, 0.1667, 0.4683], ["N", 0.3333, 0.5, 0.4683], ["N", 0.5, 0.8333, 0.4683], ["N", 0.5, 0.3333, 0.4683], ["N", 0.6667, 0.6667, 0.4683], ["N", 0.8333, 1.0, 0.4683], ["N", 0.6667, 0.1667, 0.4683], ["N", 0.8333, 0.5, 0.4683], ["N", 0.0, 0.8333, 0.4683], ["N", 1.0, 0.3333, 0.4683], ["Ga", 0.1667, 0.6667, 0.4271], ["Ga", 0.3333, 1.0, 0.4271], ["Ga", 0.1667, 0.1667, 0.4271], ["Ga", 0.3333, 0.5, 0.4271], ["Ga", 0.5, 0.8333, 0.4271], ["Ga", 0.5, 0.3333, 0.4271], ["Ga", 0.6667, 0.6667, 0.4271], ["Ga", 0.8333, 1.0, 0.4271], ["Ga", 0.6667, 0.1667, 0.4271], ["Ga", 0.8333, 0.5, 0.4271], ["Ga", 0.0, 0.8333, 0.4271], ["Ga", 1.0, 0.3333, 0.4271], ["N", 0.0, 0.5, 0.4136], ["N", 0.1667, 0.8333, 0.4136], ["N", 0.0, 0.0, 0.4136], ["N", 0.1667, 0.3333, 0.4136], ["N", 0.3333, 0.6667, 0.4136], ["N", 0.3333, 0.1667, 0.4136], ["N", 0.5, 0.5, 0.4136], ["N", 0.6667, 0.8333, 0.4136], ["N", 0.5, 0.0, 0.4136], ["N", 0.6667, 0.3333, 0.4136], ["N", 0.8333, 0.6667, 0.4136], ["N", 0.8333, 0.1667, 0.4136], ["Ga", 0.0, 0.5, 0.3723], ["Ga", 0.1667, 0.8333, 0.3723], ["Ga", 0.0, 0.0, 0.3723], ["Ga", 0.1667, 0.3333, 0.3723], ["Ga", 0.3333, 0.6667, 0.3723], ["Ga", 0.3333, 0.1667, 0.3723], ["Ga", 0.5, 0.5, 0.3723], ["Ga", 0.6667, 0.8333, 0.3723], ["Ga", 0.5, 0.0, 0.3723], ["Ga", 0.6667, 0.3333, 0.3723], ["Ga", 0.8333, 0.6667, 0.3723], ["Ga", 0.8333, 0.1667, 0.3723], ["N", 0.1667, 0.6667, 0.3589], ["N", 0.3333, 1.0, 0.3589], ["N", 0.1667, 0.1667, 0.3589], ["N", 0.3333, 0.5, 0.3589], ["N", 0.5, 0.8333, 0.3589], ["N", 0.5, 0.3333, 0.3589], ["N", 0.6667, 0.6667, 0.3589], ["N", 0.8333, 1.0, 0.3589], ["N", 0.6667, 0.1667, 0.3589], ["N", 0.8333, 0.5, 0.3589], ["N", 0.0, 0.8333, 0.3589], ["N", 1.0, 0.3333, 0.3589], ["H", 0.3333, 1.0, 0.3374], ["H", 0.1667, 0.1667, 0.3374], ["H", 0.3333, 0.5, 0.3374], ["H", 0.5, 0.8333, 0.3374], ["H", 0.6667, 0.6667, 0.3374], ["H", 0.6667, 0.1667, 0.3374], ["H", 0.8333, 0.5, 0.3374], ["H", 0.0, 0.8333, 0.3374], ["H", 1.0, 0.3333, 0.3374], ["Ga", 0.001, 0.4997, 0.0018], ["Ga", 0.1618, 0.8278, 0.9992], ["Ga", 0.993, 0.9894, 0.0], ["Ga", 0.166, 0.3314, 0.0039], ["Ga", 0.3356, 0.667, 0.9996], ["Ga", 0.3309, 0.1698, 0.9994], ["Ga", 0.5006, 0.4998, 0.0018], ["Ga", 0.6637, 0.8329, 0.999], ["Ga", 0.4974, 0.9958, 0.9981], ["Ga", 0.665, 0.3336, 0.999], ["Ga", 0.8279, 0.661, 0.0032], ["Ga", 0.8348, 0.1656, 0.9997], ["N", 0.1689, 0.6668, 0.0135], ["N", 0.33, 0.9996, 0.0112], ["N", 0.159, 0.159, 0.0135], ["N", 0.3333, 0.499, 0.014], ["N", 0.5004, 0.8338, 0.0144], ["N", 0.4986, 0.3307, 0.0142], ["N", 0.6671, 0.6704, 0.0145], ["N", 0.8317, 0.9981, 0.0128], ["N", 0.6661, 0.166, 0.0114], ["N", 0.8327, 0.4972, 0.0142], ["N", 0.9966, 0.828, 0.0146], ["N", 0.9986, 0.3306, 0.0151], ["Ga", 0.1678, 0.6673, 0.0545], ["Ga", 0.3332, 0.9999, 0.0535], ["Ga", 0.1656, 0.1648, 0.0549], ["Ga", 0.3341, 0.5011, 0.0551], ["Ga", 0.5004, 0.8337, 0.0546], ["Ga", 0.5, 0.3327, 0.0548], ["Ga", 0.6667, 0.6683, 0.0552], ["Ga", 0.8328, 0.9995, 0.0543], ["Ga", 0.6663, 0.1664, 0.0537], ["Ga", 0.833, 0.4991, 0.0551], ["Ga", 0.0001, 0.833, 0.0553], ["Ga", 0.9992, 0.3326, 0.0556], ["N", 0.0, 0.5, 0.0682], ["N", 0.1667, 0.8333, 0.0682], ["N", 0.0, 0.0, 0.0682], ["N", 0.1667, 0.3333, 0.0682], ["N", 0.3333, 0.6667, 0.0682], ["N", 0.3333, 0.1667, 0.0682], ["N", 0.5, 0.5, 0.0682], ["N", 0.6667, 0.8333, 0.0682], ["N", 0.5, 0.0, 0.0682], ["N", 0.6667, 0.3333, 0.0682], ["N", 0.8333, 0.6667, 0.0682], ["N", 0.8333, 0.1667, 0.0682], ["Ga", 0.0, 0.5, 0.1095], ["Ga", 0.1667, 0.8333, 0.1095], ["Ga", 0.0, 0.0, 0.1095], ["Ga", 0.1667, 0.3333, 0.1095], ["Ga", 0.3333, 0.6667, 0.1095], ["Ga", 0.3333, 0.1667, 0.1095], ["Ga", 0.5, 0.5, 0.1095], ["Ga", 0.6667, 0.8333, 0.1095], ["Ga", 0.5, 0.0, 0.1095], ["Ga", 0.6667, 0.3333, 0.1095], ["Ga", 0.8333, 0.6667, 0.1095], ["Ga", 0.8333, 0.1667, 0.1095], ["N", 0.1667, 0.6667, 0.123], ["N", 0.3333, 1.0, 0.123], ["N", 0.1667, 0.1667, 0.123], ["N", 0.3333, 0.5, 0.123], ["N", 0.5, 0.8333, 0.123], ["N", 0.5, 0.3333, 0.123], ["N", 0.6667, 0.6667, 0.123], ["N", 0.8333, 1.0, 0.123], ["N", 0.6667, 0.1667, 0.123], ["N", 0.8333, 0.5, 0.123], ["N", 0.0, 0.8333, 0.123], ["N", 1.0, 0.3333, 0.123], ["Ga", 0.1667, 0.6667, 0.1642], ["Ga", 0.3333, 1.0, 0.1642], ["Ga", 0.1667, 0.1667, 0.1642], ["Ga", 0.3333, 0.5, 0.1642], ["Ga", 0.5, 0.8333, 0.1642], ["Ga", 0.5, 0.3333, 0.1642], ["Ga", 0.6667, 0.6667, 0.1642], ["Ga", 0.8333, 1.0, 0.1642], ["Ga", 0.6667, 0.1667, 0.1642], ["Ga", 0.8333, 0.5, 0.1642], ["Ga", 0.0, 0.8333, 0.1642], ["Ga", 1.0, 0.3333, 0.1642], ["N", 0.0, 0.5, 0.1777], ["N", 0.1667, 0.8333, 0.1777], ["N", 0.0, 0.0, 0.1777], ["N", 0.1667, 0.3333, 0.1777], ["N", 0.3333, 0.6667, 0.1777], ["N", 0.3333, 0.1667, 0.1777], ["N", 0.5, 0.5, 0.1777], ["N", 0.6667, 0.8333, 0.1777], ["N", 0.5, 0.0, 0.1777], ["N", 0.6667, 0.3333, 0.1777], ["N", 0.8333, 0.6667, 0.1777], ["N", 0.8333, 0.1667, 0.1777], ["Ga", 0.0, 0.5, 0.2189], ["Ga", 0.1667, 0.8333, 0.2189], ["Ga", 0.0, 0.0, 0.2189], ["Ga", 0.1667, 0.3333, 0.2189], ["Ga", 0.3333, 0.6667, 0.2189], ["Ga", 0.3333, 0.1667, 0.2189], ["Ga", 0.5, 0.5, 0.2189], ["Ga", 0.6667, 0.8333, 0.2189], ["Ga", 0.5, 0.0, 0.2189], ["Ga", 0.6667, 0.3333, 0.2189], ["Ga", 0.8333, 0.6667, 0.2189], ["Ga", 0.8333, 0.1667, 0.2189], ["N", 0.1667, 0.6667, 0.2324], ["N", 0.3333, 1.0, 0.2324], ["N", 0.1667, 0.1667, 0.2324], ["N", 0.3333, 0.5, 0.2324], ["N", 0.5, 0.8333, 0.2324], ["N", 0.5, 0.3333, 0.2324], ["N", 0.6667, 0.6667, 0.2324], ["N", 0.8333, 1.0, 0.2324], ["N", 0.6667, 0.1667, 0.2324], ["N", 0.8333, 0.5, 0.2324], ["N", 0.0, 0.8333, 0.2324], ["N", 1.0, 0.3333, 0.2324], ["H", 0.3333, 1.0, 0.2539], ["H", 0.1667, 0.1667, 0.2539], ["H", 0.3333, 0.5, 0.2539], ["H", 0.5, 0.8333, 0.2539], ["H", 0.6667, 0.6667, 0.2539], ["H", 0.6667, 0.1667, 0.2539], ["H", 0.8333, 0.5, 0.2539], ["H", 0.0, 0.8333, 0.2539], ["H", 1.0, 0.3333, 0.2539], ["O", 0.4917, 0.9649, 0.9602], ["Si", 0.5469, 0.7672, 0.8877], ["Si", 0.5159, 0.9521, 0.6615], ["O", 0.6957, 0.3914, 0.7569], ["La", 0.862, 0.8916, 0.8461], ["O", 0.3006, 0.9133, 0.8251], ["O", 0.094, 0.6887, 0.69], ["O", 0.7157, 0.3105, 0.7084], ["O", 0.6359, 0.4697, 0.6173], ["O", 0.9352, 0.4573, 0.6254], ["O", 0.017, 0.2629, 0.8288], ["O", 0.2195, 0.2166, 0.8307], ["O", 0.6205, 0.4935, 0.9162], ["Si", 0.2434, 0.8857, 0.793], ["La", 0.1742, 0.6783, 0.8399], ["O", 0.9776, 0.0553, 0.8776], ["Si", 0.9456, 0.3342, 0.6407], ["O", 0.8211, 0.6342, 0.8713], ["Si", 0.4741, 0.4579, 0.9002], ["Si", 0.7137, 0.4372, 0.7228], ["O", 0.863, 0.5922, 0.7206], ["Si", 0.9659, 0.7882, 0.9501], ["O", 0.4815, 0.599, 0.8873], ["O", 0.8154, 0.6457, 0.9607], ["O", 0.5612, 0.3627, 0.6638], ["O", 0.8429, 0.1642, 0.7144], ["O", 0.6632, 0.3909, 0.8408], ["Si", 0.4988, 0.8289, 0.9494], ["O", 0.4597, 0.1694, 0.7384], ["O", 0.2059, 0.3804, 0.7893], ["La", 0.1585, 0.2807, 0.8749], ["La", 0.4274, 0.196, 0.8371], ["Si", 0.3241, 0.6102, 0.7149], ["O", 0.6693, 0.371, 0.9612], ["O", 0.4184, 0.6469, 0.6281], ["O", 0.0076, 0.4702, 0.9644], ["O", 0.5291, 0.9884, 0.6291], ["O", 0.1881, 0.9942, 0.7886], ["O", 0.0851, 0.2386, 0.6857], ["Si", 0.5743, 0.9453, 0.837], ["Si", 0.3113, 0.1006, 0.7213], ["Si", 0.9838, 0.8331, 0.6417], ["O", 0.241, 0.9334, 0.7161], ["O", 0.9551, 0.9231, 0.9616], ["O", 0.5679, 0.0842, 0.8445], ["Si", 0.9983, 0.1757, 0.7145], ["Si", 0.5272, 0.9594, 0.7752], ["La", 0.729, 0.8607, 0.7257], ["O", 0.7408, 0.9998, 0.8363], ["O", 0.3553, 0.9026, 0.6704], ["O", 0.8859, 0.1862, 0.961], ["O", 0.3362, 0.1738, 0.6908], ["O", 0.1154, 0.3805, 0.6399], ["O", 0.1591, 0.338, 0.9632], ["O", 0.9498, 0.7849, 0.9161], ["O", 0.479, 0.2634, 0.7921], ["Si", 0.0884, 0.0182, 0.7669], ["Si", 0.6558, 0.5, 0.9497], ["O", 0.1167, 0.8185, 0.6314], ["O", 0.1978, 0.1101, 0.7419], ["Si", 0.5538, 0.2362, 0.7667], ["O", 0.952, 0.0166, 0.7188], ["O", 0.0899, 0.2807, 0.7398], ["O", 0.2471, 0.5116, 0.6881], ["O", 0.3702, 0.6863, 0.962], ["Si", 0.5645, 0.7292, 0.6456], ["O", 0.5225, 0.8851, 0.8054], ["Si", 0.6731, 0.52, 0.6509], ["Si", 0.7668, 0.2174, 0.6924], ["Si", 0.9344, 0.659, 0.6884], ["Si", 0.7913, 0.5481, 0.8408], ["O", 0.3788, 0.4091, 0.749], ["O", 0.3642, 0.9137, 0.77], ["O", 0.6004, 0.9152, 0.752], ["O", 0.9572, 0.5506, 0.9055], ["O", 0.9547, 0.8067, 0.6765], ["O", 0.6574, 0.6439, 0.7544], ["Si", 0.2517, 0.8214, 0.6962], ["Si", 0.1968, 0.3742, 0.6684], ["O", 0.1135, 0.7259, 0.7916], ["O", 0.8077, 0.5389, 0.67], ["O", 0.4999, 0.8218, 0.9151], ["O", 0.0925, 0.774, 0.8715], ["O", 0.8427, 0.6967, 0.6288], ["O", 0.3251, 0.3588, 0.6579], ["Si", 0.9843, 0.4287, 0.8929], ["O", 0.3172, 0.2141, 0.9628], ["O", 0.9496, 0.8685, 0.7616], ["O", 0.119, 0.1602, 0.9233], ["O", 0.6094, 0.6218, 0.66], ["O", 0.0999, 0.7891, 0.9624], ["O", 0.8582, 0.1815, 0.6275], ["O", 0.6899, 0.8386, 0.6265], ["O", 0.4908, 0.8117, 0.8592], ["Si", 0.5252, 0.5331, 0.7363], ["O", 0.3569, 0.1674, 0.6326], ["O", 0.3324, 0.7572, 0.7134], ["O", 0.5411, 0.5243, 0.9648], ["O", 0.4817, 0.6308, 0.7173], ["O", 0.4127, 0.3384, 0.8765], ["O", 0.0005, 0.9788, 0.6309], ["La", 0.8035, 0.262, 0.8333], ["O", 0.8916, 0.3256, 0.6725], ["Si", 0.9603, 0.6857, 0.891], ["Si", 0.2279, 0.3972, 0.7557], ["La", 0.8726, 0.0085, 0.9212], ["O", 0.7874, 0.6632, 0.8196], ["O", 0.8512, 0.3002, 0.879], ["Si", 0.3953, 0.2592, 0.6609], ["O", 0.122, 0.4904, 0.8731], ["O", 0.5838, 0.4581, 0.7153], ["O", 0.0389, 0.108, 0.7869], ["O", 0.6533, 0.852, 0.96], ["O", 0.9245, 0.5295, 0.8314], ["O", 0.6145, 0.134, 0.7777], ["O", 0.7149, 0.8414, 0.8872], ["La", 0.8764, 0.6501, 0.7759], ["Si", 0.0136, 0.3408, 0.9519], ["O", 0.2457, 0.5439, 0.7446], ["Si", 0.2415, 0.2708, 0.9428], ["Si", 0.1207, 0.2397, 0.8087], ["O", 0.5495, 0.8261, 0.6706], ["O", 0.3435, 0.4009, 0.9227], ["O", 0.6299, 0.0858, 0.6797], ["O", 0.0249, 0.3501, 0.9182]]}, "definitions": "The barrier for holes is the channel's valence edge less the insulator's, and that for electrons is the insulator's conduction edge less the channel's. By our own rule, the glass's valence edge passes over one filled level for every 20 anions, which in oxides usually puts it 0.2 to 0.7 eV under the highest, and with nitrogen can put it further. Its conduction edge passes over up to as many empty levels that are spread over fewer than ten atoms.", "run_times": ["r²SCAN and HSE06 on the channel's crystal (4 atoms): 11 s on 16 vCPUs (Intel Xeon).", "melt, quench and vibrations of the glass with PET-MAD, 6 runs (116 atoms): 2,178 to 2,872 s each on 4 vCPUs (AMD EPYC).", "r²SCAN relaxation of the glass in the DFT code, 6 runs (116 atoms): 149 to 492 s each on 16 vCPUs (AMD EPYC).", "levels of the glass in the DFT code, once with HSE06 and twice with dielectric-dependent PBE0, 6 runs (116 atoms): 288 to 485 s each on 16 vCPUs (AMD EPYC, Intel Xeon).", "melt and quench of the insulator on the channel with PET-MAD, 10 runs (293 atoms): 665 to 2,904 s each on 16 vCPUs (AMD EPYC, Intel Xeon).", "r²SCAN relaxation of the stack in the DFT code, 10 runs (383 atoms): 423 to 1,124 s each on 16 vCPUs (Intel Xeon)."]}